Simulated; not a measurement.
{"formula": "RbAgI3", "space_group": "Cmc2_1", "property": "plasma frequency and Fermi velocity", "method": {"name": "r²SCAN+rVV10", "program": "The DFT code and BoltzTraP2 26.3.1", "known_error": "In our tests on 28 metals, its plasma frequencies missed the measured ones by 13% in the median and were mostly too high, most of all in the magnets Fe and FeSn, at 1.7 and 2.6 times the measured."}, "notes": ["BoltzTraP2 interpolated the bands from 228 irreducible k-points. The sums over the Fermi surface are at 300 K, without spin–orbit coupling. The plasma frequency is Drude's, unscreened. All electrons are taken to have one mean free path λ, which isn't calculated. Correlations that make electrons heavier are left out."], "caution": "Some of these results are doubtful; see the notes after them.", "values": {"plasma_frequency_eV": 2.94, "rms_fermi_velocity_1e5_m_per_s": 11.5, "resistivity_times_mean_free_path_1e-16_ohm_m2": 65.2, "lowest_plasma_frequency_eV": 0.1, "highest_plasma_frequency_eV": 5.09, "resistivity_times_mean_free_path_along_best_axis_1e-16_ohm_m2": 21.8, "resistivity_times_mean_free_path_along_worst_axis_1e-16_ohm_m2": null}, "structure": {"cell": {"a": 6.623, "b": 19.064, "c": 7.071}, "sites": [["Rb", "4a", 0, 0.1515, 0], ["Ag", "4a", 0, 0.4347, 0.121], ["I", "4a", 0, 0.4266, 0.5205], ["I", "8b", 0.2426, 0.1755, 0.5003]], "relaxed_in": "r²SCAN+rVV10", "starting_structure": "a calculated one from the Alexandria database"}, "ground_state": {"method": "r²SCAN+rVV10", "program": "dft", "energy_above_hull_meV_per_atom": 88, "magnetic_order": "none"}, "notes_on_the_results": {"notes": ["The plasma frequency is 5.09 eV along a, 0.10 along c and 0.10 along b, with a root mean square of 2.94. On their own k-mesh, these sums have 0.11 states per eV and atom at the Fermi level.", "The resistivity times λ is 21.8 × 10⁻¹⁶ Ω m² along a, 54000 along c and 62000 along b, with a harmonic mean of 65.2. A product of over 999 isn't given as a value, since it is only rough, and the k-mesh's noise can make it far too low.", "A plasma frequency under 0.2 eV may be mostly the k-mesh's noise.", "Its free electrons move almost only along one direction. Such a metal often opens a gap by a Peierls distortion, which needs a larger cell or less symmetry than the relaxation allows.", "The remaining notes are on the crystal's structure and ground state.", "Another structure of this formula, one built by analogy with a form of RbAuI₃, in space group C2/m, lies 60 meV per atom below the crystal.", "By the formula's charges, there are holes on its Ag or its anions, which r²SCAN+rVV10 may spread too far. So the real crystal may have moments or a gap, as most other salts with such holes do in our calculations."]}, "run_times": {"this_property": ["r²SCAN+rVV10 single point with band energies, 5 runs (10 atoms, 100 k-points): from 14 s (bands at 42 k-points) to 41 s (bands at 320 k-points) on 16 vCPUs (Intel Xeon), summing to 2.7 min.", "BoltzTraP2, band interpolation and Boltzmann transport, 3 runs (10 atoms, 2 bands): from 2 s (42 irreducible k-points) to 3 s (228 irreducible k-points) on 4 vCPUs (Intel Xeon), summing to 8 s.", "Together these used 44 vCPU-minutes."]}}